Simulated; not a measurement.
{"formula": "NiZn4", "space_group": "I4/m", "property": "Bader charges", "method": {"name": "r²SCAN, with Bader's analysis of the density", "program": "our DFT code", "known_error": "In our tests on over 100 crystals, our DFT code's and VASP's mean charges of an element differed by 0.01 e in the median, and by about 0.3 e at most, in perchlorates, where our DFT code's match a calculation with all the electrons."}, "notes": ["A Bader charge is not an oxidation state: in a salt it's usually smaller, and in an alloy it also counts how the atoms share the space.", "Our own script averages the atoms' charges, and gives any maximum of the density on a bond between two like atoms of a non-metal or metalloid to those atoms.", "Electrons between the atoms, as in an electride, count as an atom's unless the density has a maximum there."], "structure": {"cell": {"a": 5.907, "c": 3.68}, "sites": [["Ni", "2a", 0, 0, 0], ["Zn", "8h", 0.2072, 0.3971, 0]], "relaxed_in": "r²SCAN", "starting_structure": "a calculated one from the Alexandria database"}, "values": {"mean_charges_e": {"Ni": -0.33, "Zn": 0.08}, "mean_basin_volumes_Å3": {"Ni": 13.2, "Zn": 12.8}}, "ground_state": {"method": "r²SCAN", "program": "our DFT code", "energy_above_hull_meV_per_atom": 49, "magnetic_order": "none"}, "run_times": {"this_property": ["Our DFT code, r²SCAN single point with Bader charges (5 atoms, 1,296 k-points): 14 s on 4 vCPUs (AMD EPYC)."]}}